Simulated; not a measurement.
{"series": "Guests put into the same voids of amorphous Ru₈₀P₂₀, in which only the guest changes", "guest": "Pd", "host": "amorphous Ru₈₀P₂₀", "what": "One extra Pd atom, put in turn into each cell's roomiest void and the roomiest that lies 4.5 Å or more from that, and the lowest way that was found out of the place in which it comes to rest. That can be the site of a host atom, which it has pushed away. These are single hops, often uphill or with neighbours moving too, and not a path across the film.", "method": "Plane-wave PAW DFT in our DFT code, in neutral cells at the host's own lattice, with a Gaussian smearing of 0.1 eV and no vibrational terms. r²SCAN relaxed the atoms to about 0.025 eV/Å, and ran climbing-image elastic bands to 0.06, at the one k-point (¼, ¼, ¼) and without the program's default test that a top has only one unstable direction. Its energies are single points with a search for lower electronic states, on a shifted 2×2×2 mesh, with a smooth cutoff centred on 510 eV, and are extrapolated to no smearing. PBEsol and RPBE have the same structures, scaled to the host's volume in that functional, with no relaxation or search of their own, so a very low barrier can come out negative. They start from r²SCAN's state, or for a foreign guest from V to Ni afresh, with a moment on it.", "search": "The learned potential PET-MAD-S 1.6 let the guest fall, up to six times, to any lower state that it found within 2 Å or behind a barrier under 0.3 eV. It then pulled it in up to 16 directions until it rested in a well 2 Å or more away, and relaxed up to six of those paths. r²SCAN ran up to four of the lowest. From r²SCAN's start, another learned potential then made bands to up to 32 points around the guest, and r²SCAN ran up to three of the lowest. Where r²SCAN met a lower start, both searches proposed again from there, for up to six rounds in all. r²SCAN's lowest band from the last start that moves the guest 1.8 Å or more is given, with any that ends in a well preferred. In 2 of the voids a like guest's result pointed to a much lower path or site, so its path, or its whole structure with this guest in its place, was tried too, with more rounds from any lower start. ", "definitions": "The solution energy is the cell's with the guest, less the host's and that of an atom of the guest's element. Where the host relaxed to a lower state once the guest was taken out, that state is the reference (host_settled_by_eV). The barrier is the path's top over its start, and the top over the element is the sum of those two. Any settling of the glass along the path counts in its top and end. An element's reference is its crystal, relaxed in each functional: face-centred cubic Pd (μB an atom: 0.4 in r²SCAN, 0.2 in PBEsol, 0.4 in RPBE, though the real metal is no magnet). A rate is (kT/h) exp(−barrier/kT), with that prefactor assumed, for a guest that is already at the start. It ignores the hop back, and so is no rate of diffusion. Neighbours lie within 0.45 Å of the sum of the two covalent radii. Charges and volumes are Bader's, and are null where the program warned of unstable basins at or beside the guest, and for Be, whose charges proved erratic. Moments are Hirshfeld's, and in a host that is otherwise no magnet a small one on the cell alone may be an artefact. atoms_near lists those within 3.6 Å of the guest, by their x, y and z from it in Å. band is at the one k-point, and gives each image's distance of the guest from its start in Å, and its energy in eV. Of the other bands, an unfinished one was usually stopped as too high, so its top is no saddle, and one to no well ends under 0.05 eV below its top. band's_warnings are the program's own codes. estimated_change_at_a_relaxed_volume_eV comes from the pressures and the bulk modulus, and isn't included in any value.", "lab_check": "This missed its check. In 16 scored cases in Pd–Cu–Si and Fe–Ni–B glasses, the main method's mean barrier was on average 58% from the measured activation energy of diffusion (as tabulated by Faupel et al., Rev. Mod. Phys., 2003), and too low in all, where our mark was 25%. So these single hops' barriers and rates shouldn't be taken for those of long-range diffusion. Changes between guests in one glass were off by a mean of 0.84 eV, or 95% of their measured size, and 29 of the 45 over 0.3 eV had the right sign. No solution energy was checked.", "known_errors": "Sites differ, so in nitrides and carbides a case's mean solution energy has a standard error of about 0.24 eV (34% of its typical size), and its mean barrier one of 0.23 eV (18%). In other hosts those are 0.16 eV (26%) and 0.18 eV (16%). A missed path leaves a barrier too high, and a missed site leaves a solution energy too high and usually its barrier too low. A settling of the glass that no run exposed counts as binding, and leaves a solution energy too low. The later rounds of the search lowered the first round's top by over 0.1 eV in 161 of 791 voids. In 5% of hops the motion across the top is chiefly the host's, so the barrier of the guest's own step may differ. In 15 cases, a search twice as hard from another seed moved 90 solution energies by a mean of 0.24 eV (31% of their mean size): 22 down and 14 up by over 0.1 eV, and at worst by 2.0. It moved 88 barriers by a mean of 0.29 eV (22% of their mean size): 22 down and 24 up by over 0.1 eV, and at worst by 2.5. It moved those 15 cases' mean barriers by a mean of 0.16 eV (12% of their mean size). Going from the one k-point to the mesh moved 1309 barriers of voids and vacancies by a mean of 0.05 eV (5% of their mean size), and a 3×3×3 mesh then moved 16 voids' barriers by a mean of 0.02 eV (1% of their mean size). VASP's r²SCAN, on the same structures, differed from 23 barriers by a mean of 0.005 eV (0.5% of their mean size). The test of a top's order left 13 voids' barriers unchanged, 12 of them in metallic glasses. Three more, in trial cells of nitrides, gave no comparison, as the repeat found a lower start. No larger cell was tried.", "the_host": {"cells": "3 periodic cells with no surface, chosen from four or five for a low energy and no strong Bragg peak, though so small a cell can be partly ordered or demixed. Learned potentials quenched them from the melt (NEP89, under 1 GPa, at about 2 and 40 K/ps). The learned PET-MAD-S 1.6 annealed each briefly and kept whichever of 500 or more local disturbances, swaps of unlike atoms among them, lowered it, and r²SCAN relaxed it to about zero stress. Such a glass can still settle further, and a deposited film can be more porous, less pure or crystalline.", "atoms_in_a_cell": {"P": 20, "Ru": 80}, "in_r²SCAN_without_spin": {"density_g_cm3": 10.66, "one_cell's_rough_bulk_modulus_GPa": 290, "states_at_the_Fermi_level_per_eV_and_atom": 0.82, "mean_Bader_charges_e": {"P": -0.18, "Ru": 0.04}}}, "over_the_voids": {"solution_energy_eV": {"count": 6, "mean": {"r²SCAN": 0.82, "PBEsol": 0.67, "RPBE": 0.74}, "r²SCAN's_range": [0.29, 1.62], "r²SCAN's_standard_error": 0.21, "methods'_agreement_beyond_0.05_eV": {"on_each_member's_sign": {"agree": 6, "disagree": 0}, "on_each_pair's_order": {"agree": 14, "disagree": 0, "too_close_to_tell": 1}}}, "barrier_eV": {"count": 6, "mean": {"PBEsol": 1.34, "RPBE": 1.13}, "r²SCAN's_range": [0.67], "r²SCAN's_standard_error": 0.17, "methods'_agreement_beyond_0.05_eV": {"on_each_member's_sign": {"agree": 6, "disagree": 0}, "on_each_pair's_order": {"agree": 13, "disagree": 1, "too_close_to_tell": 1}}}, "top_over_the_element_eV": {"count": 6, "mean": {"r²SCAN": 2.02, "PBEsol": 2.01, "RPBE": 1.87}, "r²SCAN's_range": [1.21, 2.9], "r²SCAN's_standard_error": 0.24, "methods'_agreement_beyond_0.05_eV": {"on_each_member's_sign": {"agree": 6, "disagree": 0}, "on_each_pair's_order": {"agree": 13, "disagree": 0, "too_close_to_tell": 2}}}}, "voids": [{"cell": 1, "took_the_site_of_a_host_atom": "Ru", "solution_energy_eV": {"r²SCAN": 0.29, "PBEsol": 0.18, "RPBE": 0.24}, "end_over_start_eV": {"PBEsol": 1.62, "RPBE": 1.53}, "log10_of_the_hop's_rate_per_s": {"100 °C": {"r²SCAN": -12.7, "PBEsol": -14.2, "RPBE": -11.0, "spread": 3.2}, "400 °C": {"r²SCAN": -1.0, "PBEsol": -1.9, "RPBE": -0.1, "spread": 1.8}}, "in_r²SCAN": {"start's_distance_from_the_void_Å": 2.1, "at_the_start": {"neighbours": {"P": {"count": 2, "shortest_Å": 2.39, "mean_Å": 2.45}, "Ru": {"count": 9, "shortest_Å": 2.62, "mean_Å": 2.81}}, "charge_e": -0.17, "volume_Å³": 15.0, "moment_μB": 0.0}, "host_atoms_displaced_over_1_Å_at_the_start": {"P": 1, "Ru": 4}, "rise_in_the_cell's_pressure_on_insertion_GPa": 3.54, "estimated_change_at_a_relaxed_volume_eV": {"solution_energy": -0.19, "barrier": -0.12}, "at_the_top": {"neighbours": {"P": {"count": 3, "shortest_Å": 2.29, "mean_Å": 2.54}, "Ru": {"count": 8, "shortest_Å": 2.5, "mean_Å": 2.78}}, "charge_e": -0.11, "volume_Å³": 14.2, "moment_μB": 0.0}, "moving_most_across_the_top": "the guest", "at_the_end": {"neighbours": {"P": {"count": 2, "shortest_Å": 2.33, "mean_Å": 2.33}, "Ru": {"count": 9, "shortest_Å": 2.52, "mean_Å": 2.79}}, "charge_e": -0.17, "volume_Å³": 14.1, "moment_μB": 0.0}, "jump_Å": 2.27, "neighbours_left_behind": 5, "other_atoms_that_moved_over_1_Å": ["P 1.9", "Ru 1.9"], "band": [[0.0, 0.0], [0.6, 0.98], [1.2, 1.93], [1.6, 1.88], [1.7, 1.73], [1.8], [1.8, 1.23], [1.7, 0.97], [1.8, 1.15], [1.9, 1.44], [2.3, 1.44]], "band's_warnings": ["neb_end_point"], "other_bands'_tops_eV": ["2.27 (unfinished)", "2.45 (unfinished)", "2.65 (unfinished)", "3.40 (unfinished)", "3.41 (unfinished)"], "moved_with_spin": false, "rise_in_the_cell's_pressure_from_start_to_top_GPa": 1.01}}, {"cell": 1, "solution_energy_eV": {"r²SCAN": 0.87, "PBEsol": 0.76, "RPBE": 0.83}, "barrier_eV": {"r²SCAN": 0.92, "PBEsol": 1.07, "RPBE": 0.81}, "top_over_the_element_eV": {"r²SCAN": 1.8, "PBEsol": 1.82}, "end_over_start_eV": {"r²SCAN": -0.24, "PBEsol": -0.13, "RPBE": -0.26}, "log10_of_the_hop's_rate_per_s": {"100 °C": {"r²SCAN": 0.4, "PBEsol": -1.5, "RPBE": 1.9, "spread": 3.4}, "400 °C": {"r²SCAN": 6.2, "PBEsol": 5.2, "RPBE": 7.1, "spread": 1.9}}, "in_r²SCAN": {"start's_distance_from_the_void_Å": 0.6, "at_the_start": {"neighbours": {"P": {"count": 2, "shortest_Å": 2.3, "mean_Å": 2.37}, "Ru": {"count": 9, "shortest_Å": 2.51, "mean_Å": 2.71}}, "charge_e": -0.24, "volume_Å³": 13.5, "moment_μB": 0.0}, "host_atoms_displaced_over_1_Å_at_the_start": {"P": 1}, "rise_in_the_cell's_pressure_on_insertion_GPa": 3.29, "estimated_change_at_a_relaxed_volume_eV": {"solution_energy": -0.17, "barrier": -0.11}, "at_the_top": {"neighbours": {"P": {"count": 2, "shortest_Å": 2.37, "mean_Å": 2.5}, "Ru": {"count": 10, "shortest_Å": 2.54, "mean_Å": 2.72}}, "charge_e": -0.25, "volume_Å³": 13.9, "moment_μB": 0.0}, "moving_most_across_the_top": "Ru, 2.6 Å from the guest", "at_the_end": {"neighbours": {"P": {"count": 1, "shortest_Å": 2.27, "mean_Å": 2.27}, "Ru": {"count": 10, "shortest_Å": 2.59, "mean_Å": 2.85}}, "charge_e": -0.22, "volume_Å³": 15.5, "moment_μB": 0.0}, "jump_Å": 2.17, "neighbours_left_behind": 5, "other_atoms_that_moved_over_1_Å": ["Ru 2.4", "P 2.3", "P 1.2", "P 1.2"], "band": [[0.0, 0.0], [0.0, 0.25], [0.1, 0.26], [0.2, 0.93], [0.6, 1.02], [0.7], [1.0, 0.85], [1.0, 0.9], [1.7, 0.43], [2.0, 0.01], [2.2, -0.18]], "other_bands'_tops_eV": ["1.16", "1.37", "1.42", "1.70 (unfinished)", "1.79 (unfinished)"], "moved_with_spin": false, "rise_in_the_cell's_pressure_from_start_to_top_GPa": 0.94}}, {"cell": 2, "solution_energy_eV": {"r²SCAN": 1.19, "PBEsol": 0.85, "RPBE": 1.02}, "barrier_eV": {"PBEsol": 1.35, "RPBE": 1.1}, "top_over_the_element_eV": {"PBEsol": 2.2, "RPBE": 2.12}, "end_over_start_eV": {"PBEsol": 1.09, "RPBE": 0.78}, "log10_of_the_hop's_rate_per_s": {"100 °C": {"r²SCAN": -2.6, "PBEsol": -5.3, "RPBE": -2.0, "spread": 3.3}, "400 °C": {"r²SCAN": 4.5, "PBEsol": 3.1, "RPBE": 4.9, "spread": 1.8}}, "in_r²SCAN": {"start's_distance_from_the_void_Å": 0.6, "at_the_start": {"neighbours": {"P": {"count": 3, "shortest_Å": 2.28, "mean_Å": 2.5}, "Ru": {"count": 9, "shortest_Å": 2.58, "mean_Å": 2.77}}, "charge_e": -0.19, "volume_Å³": 13.7, "moment_μB": 0.0}, "host_atoms_displaced_over_1_Å_at_the_start": {}, "rise_in_the_cell's_pressure_on_insertion_GPa": 2.43, "estimated_change_at_a_relaxed_volume_eV": {"solution_energy": -0.08, "barrier": -0.09}, "at_the_top": {"neighbours": {"P": {"count": 3, "shortest_Å": 2.28, "mean_Å": 2.63}, "Ru": {"count": 9, "shortest_Å": 2.6, "mean_Å": 2.78}}, "charge_e": -0.15, "volume_Å³": 14.0, "moment_μB": 0.0}, "moving_most_across_the_top": "Ru, 2.6 Å from the guest", "at_the_end": {"neighbours": {"P": {"count": 3, "shortest_Å": 2.51, "mean_Å": 2.6}, "Ru": {"count": 10, "shortest_Å": 2.62, "mean_Å": 2.79}}, "charge_e": -0.12, "volume_Å³": 14.2, "moment_μB": 0.0}, "jump_Å": 2.18, "neighbours_left_behind": 6, "other_atoms_that_moved_over_1_Å": ["Ru 2.3", "Ru 1.4"], "band": [[0.0, 0.0], [0.1, 0.16], [0.2, 0.3], [0.2, 0.35], [0.2, 0.19], [0.3, 0.26], [0.5, 0.89], [0.9], [1.6, 1.0], [1.9, 0.76], [2.2, 0.62]], "other_bands'_tops_eV": ["1.98", "1.63 (unfinished)", "2.28 (unfinished)", "2.29 (unfinished)", "2.44 (unfinished)"], "moved_with_spin": false, "rise_in_the_cell's_pressure_from_start_to_top_GPa": 1.09}}, {"cell": 2, "took_the_site_of_a_host_atom": "Ru", "solution_energy_eV": {"r²SCAN": 1.62, "PBEsol": 1.55, "RPBE": 1.46}, "barrier_eV": {"r²SCAN": 1.28, "PBEsol": 1.24, "RPBE": 1.21}, "top_over_the_element_eV": {"r²SCAN": 2.9, "PBEsol": 2.8, "RPBE": 2.67}, "end_over_start_eV": {"r²SCAN": 1.07, "PBEsol": 1.03, "RPBE": 1.01}, "log10_of_the_hop's_rate_per_s": {"100 °C": {"r²SCAN": -4.4, "PBEsol": -3.9, "RPBE": -3.5, "spread": 0.9}, "400 °C": {"r²SCAN": 3.6, "PBEsol": 3.8, "RPBE": 4.1, "spread": 0.5}}, "in_r²SCAN": {"start's_distance_from_the_void_Å": 1.8, "at_the_start": {"neighbours": {"P": {"count": 2, "shortest_Å": 2.36, "mean_Å": 2.39}, "Ru": {"count": 10, "shortest_Å": 2.71, "mean_Å": 2.87}}, "charge_e": -0.13, "volume_Å³": 14.8, "moment_μB": 0.0}, "host_atoms_displaced_over_1_Å_at_the_start": {"Ru": 1}, "rise_in_the_cell's_pressure_on_insertion_GPa": 3.25, "estimated_change_at_a_relaxed_volume_eV": {"solution_energy": -0.15, "barrier": -0.07}, "at_the_top": {"neighbours": {"P": {"count": 2, "shortest_Å": 2.26, "mean_Å": 2.31}, "Ru": {"count": 8, "shortest_Å": 2.45, "mean_Å": 2.73}}, "charge_e": -0.25, "volume_Å³": 14.1, "moment_μB": 0.0}, "moving_most_across_the_top": "the guest", "at_the_end": {"neighbours": {"P": {"count": 2, "shortest_Å": 2.23, "mean_Å": 2.3}, "Ru": {"count": 9, "shortest_Å": 2.51, "mean_Å": 2.78}}, "charge_e": -0.23, "volume_Å³": 14.2, "moment_μB": 0.0}, "jump_Å": 2.23, "neighbours_left_behind": 7, "other_atoms_that_moved_over_1_Å": ["Ru 3.0", "Ru 1.7"], "band": [[0.0, 0.0], [0.2, 0.15], [0.2, 0.6], [0.4, 1.06], [1.1, 1.39], [1.2, 1.4], [1.3, 1.09], [1.5, 0.7], [1.5, 0.77], [1.9], [2.2, 1.09]], "band's_warnings": ["neb_end_point"], "other_bands'_tops_eV": ["2.22 (unfinished)", "2.93 (unfinished)"], "moved_with_spin": false, "rise_in_the_cell's_pressure_from_start_to_top_GPa": 0.64}}, {"cell": 3, "solution_energy_eV": {"r²SCAN": 0.38, "PBEsol": 0.23, "RPBE": 0.38}, "barrier_eV": {"r²SCAN": 1.28, "PBEsol": 1.63, "RPBE": 1.21}, "top_over_the_element_eV": {"r²SCAN": 1.66, "PBEsol": 1.86, "RPBE": 1.59}, "end_over_start_eV": {"r²SCAN": 0.89, "PBEsol": 1.11, "RPBE": 0.81}, "log10_of_the_hop's_rate_per_s": {"100 °C": {"r²SCAN": -4.4, "PBEsol": -9.1, "RPBE": -3.5, "spread": 5.6}, "400 °C": {"r²SCAN": 3.6, "PBEsol": 0.9, "RPBE": 4.1, "spread": 3.2}}, "in_r²SCAN": {"start's_distance_from_the_void_Å": 0.5, "at_the_start": {"neighbours": {"P": {"count": 2, "shortest_Å": 2.36, "mean_Å": 2.61}, "Ru": {"count": 10, "shortest_Å": 2.65, "mean_Å": 2.77}}, "charge_e": -0.18, "volume_Å³": 14.4, "moment_μB": 0.0}, "host_atoms_displaced_over_1_Å_at_the_start": {"P": 2, "Ru": 1}, "rise_in_the_cell's_pressure_on_insertion_GPa": 2.42, "estimated_change_at_a_relaxed_volume_eV": {"solution_energy": -0.09, "barrier": -0.2}, "at_the_top": {"neighbours": {"P": {"count": 2, "shortest_Å": 2.32, "mean_Å": 2.43}, "Ru": {"count": 8, "shortest_Å": 2.62, "mean_Å": 2.81}}, "charge_e": -0.14, "volume_Å³": 15.9, "moment_μB": 0.0}, "moving_most_across_the_top": "the guest", "at_the_end": {"neighbours": {"P": {"count": 3, "shortest_Å": 2.33, "mean_Å": 2.49}, "Ru": {"count": 9, "shortest_Å": 2.72, "mean_Å": 2.84}}, "charge_e": -0.12, "volume_Å³": 14.6, "moment_μB": 0.0}, "jump_Å": 2.79, "neighbours_left_behind": 7, "other_atoms_that_moved_over_1_Å": ["Ru 2.7", "Ru 1.1", "P 1.0"], "band": [[0.0, 0.0], [0.2, 0.23], [0.1, 0.56], [0.1, 0.91], [0.1, 0.57], [0.2, 0.68], [0.4, 1.06], [1.2, 1.1], [1.6, 1.28], [2.7, 0.99], [2.8, 0.85]], "other_bands'_tops_eV": ["1.66", "1.89", "1.91", "2.09", "1.04 (to no well)", "1.04 (to no well)", "2.68 (unfinished)", "3.31 (unfinished)"], "moved_with_spin": false, "rise_in_the_cell's_pressure_from_start_to_top_GPa": 2.02}}, {"cell": 3, "solution_energy_eV": {"r²SCAN": 0.54, "PBEsol": 0.45, "RPBE": 0.5}, "barrier_eV": {"r²SCAN": 0.67, "RPBE": 0.7}, "top_over_the_element_eV": {"r²SCAN": 1.21, "PBEsol": 1.18, "RPBE": 1.2}, "end_over_start_eV": {"r²SCAN": 0.39, "PBEsol": 0.36, "RPBE": 0.38}, "log10_of_the_hop's_rate_per_s": {"100 °C": {"r²SCAN": 3.8, "PBEsol": 3.0, "RPBE": 3.4, "spread": 0.8}, "400 °C": {"r²SCAN": 8.1, "PBEsol": 7.7, "RPBE": 7.9, "spread": 0.4}}, "host_settled_by_eV": {"r²SCAN": 0.19}, "in_r²SCAN": {"start's_distance_from_the_void_Å": 1.2, "at_the_start": {"neighbours": {"P": {"count": 2, "shortest_Å": 2.39, "mean_Å": 2.42}, "Ru": {"count": 8, "shortest_Å": 2.6, "mean_Å": 2.79}}, "charge_e": -0.17, "volume_Å³": 14.6, "moment_μB": 0.0}, "host_atoms_displaced_over_1_Å_at_the_start": {"P": 2, "Ru": 2}, "rise_in_the_cell's_pressure_on_insertion_GPa": 2.9, "estimated_change_at_a_relaxed_volume_eV": {"solution_energy": -0.09, "barrier": -0.01}, "at_the_top": {"neighbours": {"P": {"count": 2, "shortest_Å": 2.36, "mean_Å": 2.44}, "Ru": {"count": 8, "shortest_Å": 2.53, "mean_Å": 2.75}}, "charge_e": -0.2, "volume_Å³": 14.8, "moment_μB": 0.0, "atoms_near": "P -2.09 0.57 -0.94; P 2.25 0.60 -0.98; Ru 1.57 1.32 1.49; Ru -1.93 -1.69 -0.15; Ru -0.27 2.63 0.07; Ru -0.84 -1.43 2.16; Ru 1.51 -1.73 -1.49; Ru -0.34 0.72 -2.63; Ru 2.41 -1.00 0.91; P -0.61 -2.69 -1.67; Ru 0.73 -3.11 0.67"}, "moving_most_across_the_top": "the guest", "at_the_end": {"neighbours": {"P": {"count": 1, "shortest_Å": 2.3, "mean_Å": 2.3}, "Ru": {"count": 9, "shortest_Å": 2.53, "mean_Å": 2.68}}, "charge_e": -0.31, "volume_Å³": 14.1, "moment_μB": 0.0}, "jump_Å": 2.01, "neighbours_left_behind": 4, "other_atoms_that_moved_over_1_Å": ["Ru 1.5", "P 1.3"], "band": [[0.0, 0.0], [0.1, 0.04], [0.5, 0.71], [1.2, 0.52], [1.3, 0.29], [1.6, 0.48], [1.9, 0.3], [2.1, -0.02], [2.1, 0.03], [2.0, 0.57], [2.0, 0.46]], "band's_warnings": ["neb_end_point"], "other_bands'_tops_eV": ["0.84", "0.94 (unfinished)", "1.27 (unfinished)", "1.49 (unfinished)", "0.93 (unfinished)"], "moved_with_spin": false, "rise_in_the_cell's_pressure_from_start_to_top_GPa": 0.11}}], "run_times": ["a search for paths on the learned potential PET-MAD-S 1.6 (101 atoms): 4,229 s on 16 vCPUs (AMD EPYC).", "r²SCAN relaxations and elastic bands in our DFT code, for a guest in a void, 20 runs (101 atoms): 44 to 164 s each on one H100.", "searches for saddles and their ends with a learned potential, and not DFT, 8 runs (101 atoms): 35 to 124 s each on one shared H100.", "a search for paths on the learned potential PET-MAD-S 1.6, 3 runs (101 atoms): 2,368 to 3,693 s each on 4 vCPUs (AMD EPYC 9755, Intel Xeon).", "searches for lower electronic states, and single points in r²SCAN, PBEsol and RPBE, in our DFT code, 8 runs (100 to 101 atoms): 36 to 106 s each on one H100.", "r²SCAN relaxation of an element's crystal in our DFT code (1 atoms): 9 s on 8 vCPUs (AMD EPYC).", "PBEsol relaxation of an element's crystal in our DFT code (1 atoms): 9 s on 8 vCPUs (AMD EPYC).", "RPBE relaxation of an element's crystal in our DFT code (1 atoms): 8 s on 8 vCPUs (AMD EPYC).", "searches for lower electronic states, and single points in r²SCAN, PBEsol and RPBE, in our DFT code, 2 runs (100 atoms): 35 to 36 s each on one H200."]}